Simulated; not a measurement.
{"formula": "TlSr2ScO5", "space_group": "Ima2", "property": "spin–orbit splittings at the band edges", "method": {"name": "r²SCAN with spin–orbit coupling", "program": "dft", "known_error": "In our tests on 11 semiconductors with no atom heavier than tellurium, r²SCAN's split-off energies were typically 5% under the measured ones (in Carrier and Wei, arXiv:cond-mat/0403409), while its gaps are usually too narrow, and its spin splittings have had only one test against measurement (Sakano et al., arXiv:1205.3005)."}, "notes": ["The bands, and so the gap, were made self-consistent with spin–orbit coupling, with no atom moved.", "Coordinates of k are in the reciprocal axes of the conventional cell.", "The remaining notes are on the crystal's structure and ground state.", "The gap in r²SCAN is typically 20 to 30% too narrow, by our tests."], "structure": {"cell": {"a": 16.389, "b": 5.889, "c": 5.741}, "sites": [["Tl", "4b", 0.25, 0.0455, 0], ["Sr", "8c", 0.1045, 0.5157, 0.0292], ["Sc", "4a", 0, 0, 0.0363], ["O", "4b", 0.25, 0.0906, 0.6088], ["O", "8c", 0.0107, 0.2468, 0.7853], ["O", "8c", 0.1306, 0.5618, 0.5634]], "relaxed_in": "r²SCAN", "starting_structure": "a guess, made by putting other elements into another crystal's structure, and relaxing or resizing it with learned potentials"}, "values": {"r²SCAN_gap_without_the_coupling_eV": 1.38, "r²SCAN_gap_with_the_coupling_eV": 1.4, "valence_top_at": "near k = (0.96, 0, 0)", "conduction_bottom_at": "Γ", "valence_spin_splitting_meV": 0, "valence_spin_splitting_coefficient_α_eV_Å": "under 0.05", "conduction_spin_splitting_meV": 0, "conduction_spin_splitting_coefficient_α_eV_Å": "under 0.05"}, "ground_state": {"method": "r²SCAN", "program": "dft", "energy_above_hull_meV_per_atom": 0, "magnetic_order": "none"}, "notes_on_the_results": {"notes": ["Without the coupling, the valence edge at the zone-boundary point k = (1, 0, 0) has three levels within 203 meV. With it, the second pair of levels there lies 28 meV lower than the first, and the third 207 meV lower. The closest fit to one threefold level has a split-off energy of 17 meV. That doesn't count as a value, since unrelated levels can fit so small an energy by chance.", "Without the coupling, the conduction edge isn't a threefold level that lies clear of the other bands, so it gets no split-off energy.", "Spins at the valence edge: the band's two branches lie within 1 meV of each other. Near the zone-boundary point k = (1, 0, 0) they have no splitting that is linear in k, or one with a coefficient under 0.05 eV Å. The fit gives about 0.006, which is too small to be resolved here.", "Spins at the conduction edge: the band's two branches lie within 1 meV of each other. Near Γ they have no splitting that is linear in k, or one with a coefficient under 0.05 eV Å. The fit gives about 0.019, which is too small to be resolved here."]}, "run_times": {"this_property": ["r²SCAN+SOC single point with band energies (18 atoms, 32 k-points, with a search for the band edges over many further k-points): 53 s on 16 vCPUs (AMD EPYC)."]}}